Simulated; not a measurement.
{"formula": "ZnIn2TeSe3", "space_group": "P1", "property": "surface energy and band edges", "of": {"face": "(0 1 0)", "terminations": ["Te, with In at 0.85 Å beneath it as cut", "Se, with Zn at 0.74 Å beneath it as cut"]}, "method": {"name": "r²SCAN+rVV10 on a slab", "program": "dft"}, "notes": ["The cut breaks 2.6 In–Se (2.62 Å) and 2.6 Zn–Te (2.64 Å) bonds per nm², for the two new faces together.", "The slab's two sides differ, so its energy and stress are their means, and any pair of numbers is in the order of the terminations.", "The slab is bare and stoichiometric. A learned potential (PET-OMat) chose its cut.", "The values leave out spin–orbit coupling.", "The remaining notes are on the crystal's structure and ground state.", "The gap in r²SCAN+rVV10 is typically 20 to 30% too narrow, by our tests."], "caution": "Some of these results are doubtful; see the notes after them.", "values": {"mean_surface_energy_J_per_m2": null, "ionisation_energy_eV": null, "electron_affinity_eV": null}, "structure": {"cell": {"a": 5.817, "b": 5.836, "c": 7.105, "alpha": 113.3, "beta": 113.18, "gamma": 90.82}, "sites": [["Zn", "1a", 0, 0, 0], ["In", "1a", 0.2588, 0.7745, 0.5139], ["In", "1a", 0.4881, 0.5154, 0.0026], ["Te", "1a", 0.8619, 0.3536, 0.2822], ["Se", "1a", 0.0892, 0.1414, 0.7466], ["Se", "1a", 0.385, 0.9214, 0.26], ["Se", "1a", 0.6464, 0.6243, 0.7455]], "relaxed_in": "r²SCAN+rVV10", "starting_structure": "a calculated one from the Open Quantum Materials Database", "slab": {"atoms": 28, "thickness_A": 21.0, "surface_cell": {"a": 5.82, "b": 7.1, "gamma": 66.8}}}, "ground_state": {"method": "r²SCAN+rVV10", "program": "dft", "energy_above_hull_meV_per_atom": 9, "magnetic_order": "none"}, "notes_on_the_results": {"notes": ["As cut, the slab has an electric field inside, from a polar cut or from charge that passes between its sides, and it wasn't relaxed. Another termination of this face needn't have one. Such a field tilts a slab's levels, and makes its energy depend on its thickness. So its figures are unreliable, and none is given as a value."], "on_the_method": {"known_error": "None applies, since it gives no value."}}, "run_times": {"this_property": ["The learned potential PET-OMat, first guess at the structure, which DFT may not use (7 atoms): 10 s on 4 vCPUs (AMD EPYC).", "The learned potential PET-OMat, screening and relaxations of candidate slabs, 6 runs (at most 128 atoms): from 55 s (1 face) to 4.2 min (14 faces) on 16 vCPUs (AMD EPYC), summing to 10 min.", "r²SCAN+rVV10 single point, 34 runs: from 9 s (14 atoms, 40 k-points) to 4.7 min (56 atoms, 50 k-points, cell with vacuum) on 16 vCPUs (AMD EPYC), summing to 41 min.", "r²SCAN+rVV10 single point, 6 runs (7 atoms): from 10 s to 13 s (both of those: 60 k-points) on 4 vCPUs (AMD EPYC), summing to 69 s.", "r²SCAN+rVV10 relaxation in a fixed cell, 2 runs (6 k-points, cell with vacuum): 78 s (42 atoms, 7 steps) and 3.6 min (56 atoms, 17 steps) on 16 vCPUs (AMD EPYC).", "r²SCAN+rVV10 single point with band energies (56 atoms, 15 k-points, bands at 22 k-points, cell with vacuum): 3.2 min on 16 vCPUs (AMD EPYC).", "r²SCAN+rVV10 single point with band energies, 2 runs (7 atoms, bands at 1 k-point): 8 s (45 k-points) and 16 s (100 k-points) on 4 vCPUs (AMD EPYC).", "HSE06 single point with band energies (7 atoms, 100 k-points, bands at 2 k-points): 40 s on 16 vCPUs (AMD EPYC).", "HSE06 single point (42 atoms, 6 k-points, cell with vacuum): 3.3 min on 16 vCPUs (AMD EPYC).", "Together these used 17 vCPU-hours.", "These runs were for 11 cuts of its faces together."]}}